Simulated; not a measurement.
{"material": "amorphous La₀.₉Ca₀.₁O₁.₂₄N₀.₁₄ on GaN", "family": "amorphous insulators on GaN and silicon carbide", "design": {"channel": "GaN", "host": "La", "guest": "Ca", "share": 0.1, "nitrogen": 0.1}, "what": "one periodic stack of amorphous La₀.₉Ca₀.₁O₁.₂₄N₀.₁₄ and GaN(0001), with two interfaces", "formula": "Ca4Ga120La36H18N126O58", "method": "Quenched from the melt with the learned potential PET-MAD, and partly relaxed in r²SCAN with the channel's inner planes held. The barriers use this stack's line-up, HSE06 edges for the channel, and dielectric-dependent PBE0 edges for the vibrating glass. The channel is two mirrored halves, whose backs are capped with hydrogen and face each other across a gap.", "check_against_measurements": {"summary": "Barriers for holes were compared with 18 photoemission values from three groups, mostly of simple oxides on GaN. A change of insulator within one group's values was 0.63 eV off, against 1.03 eV for predicting no change, but among the metal oxides alone it was hardly better than predicting no change. Barriers for electrons failed the same check (1.6 eV off, no better than no change), and oxynitrides, the interface's own dipole and the other properties are unchecked.", "properties": {"barrier for holes": {"bar": "missed, with an error in a change of 0.63 eV, where 0.5 was allowed and predicting no change gives 1.03", "least_change_taken_as_resolved": "0.65 eV"}}, "failed": {"barrier for electrons": "an error in a change of 1.63 eV, against a bar of 0.50 and 1.60 for predicting no change"}}, "known_limit": "Against 12 measured cases on GaN and SiC, ten of this method's conduction edges were within about 0.8 eV, as often high as low. MgO's was about 3 eV too low, and that of an oxide of Al and Ti 1.5 eV too high. So a change in the barrier for electrons between insulators was no better than predicting none.", "caveats": ["By our own rule, a cell is partly crystallised if its cations' strongest Bragg peak is over half a perfect crystal's. Glassy ones have 0.15 to 0.4 of it, and some lie between.", "The hybrid's gaps of these glasses can miss those of real films by about 2 eV either way. Silica's is 9.9 eV against a measured 8.9 (Afanas'ev and Stesmans, 2000), and MgO's barriers on GaN are 2.3 eV for holes and 0.1 for electrons, against a measured 1.2 and 2.8 (Supardan and colleagues, 2019)."], "against_photoemission": "This very pair wasn't compared. In the check's La₂O₃ on GaN, the barrier for holes is 0.97 eV below one group's measured value. Nitrogen moves the valence edge, and this design may miss by another amount.", "quench_ps": 13.8, "partly_crystallised": false, "strongest_bragg_peak_of_the_cations": 0.315, "barriers_ev": {"electrons": 0.928, "holes": -0.494}, "r2scan_gap_at_one_k_point_ev": 1.477, "largest_force_left_ev_angstrom": 0.26, "structure_from_learned_potential": {"lattice_angstrom": [[9.567, 5.524, 0.0], [-9.567, 5.524, 0.0], [0.0, 0.0, 48.871]], "sites_fractional": [["Ga", 0.0108, 0.5032, 0.5742], ["Ga", 0.1625, 0.8363, 0.5771], ["Ga", 0.0001, 0.0191, 0.5752], ["Ga", 0.149, 0.3149, 0.5728], ["Ga", 0.3392, 0.6702, 0.5755], ["Ga", 0.3417, 0.1682, 0.5664], ["Ga", 0.4906, 0.4915, 0.5753], ["Ga", 0.6714, 0.8493, 0.5724], ["Ga", 0.5066, 0.003, 0.5762], ["Ga", 0.6834, 0.3352, 0.5775], ["Ga", 0.8247, 0.6659, 0.5733], ["Ga", 0.8584, 0.1703, 0.5718], ["N", 0.1731, 0.6756, 0.5624], ["N", 0.3359, 0.9978, 0.5622], ["N", 0.1758, 0.166, 0.5589], ["N", 0.3232, 0.4919, 0.5626], ["N", 0.4994, 0.8365, 0.5608], ["N", 0.5124, 0.3353, 0.5622], ["N", 0.6557, 0.6673, 0.562], ["N", 0.8362, 0.9996, 0.5573], ["N", 0.6789, 0.1673, 0.5629], ["N", 0.8408, 0.5043, 0.5619], ["N", 0.9966, 0.841, 0.5638], ["N", 0.004, 0.3426, 0.5577], ["Ga", 0.1676, 0.6677, 0.5218], ["Ga", 0.3334, 0.9967, 0.5208], ["Ga", 0.1659, 0.1663, 0.5193], ["Ga", 0.3315, 0.4993, 0.5217], ["Ga", 0.4996, 0.8336, 0.521], ["Ga", 0.5043, 0.3362, 0.5206], ["Ga", 0.6652, 0.6673, 0.5213], ["Ga", 0.8334, 0.9996, 0.519], ["Ga", 0.6685, 0.1667, 0.522], ["Ga", 0.8347, 0.5, 0.5215], ["Ga", 0.9998, 0.835, 0.5222], ["Ga", 0.0001, 0.3349, 0.5192], ["N", 0.0, 0.5, 0.5079], ["N", 0.1667, 0.8333, 0.5079], ["N", 0.0, 0.0, 0.5079], ["N", 0.1667, 0.3333, 0.5079], ["N", 0.3333, 0.6667, 0.5079], ["N", 0.3333, 0.1667, 0.5079], ["N", 0.5, 0.5, 0.5079], ["N", 0.6667, 0.8333, 0.5079], ["N", 0.5, 0.0, 0.5079], ["N", 0.6667, 0.3333, 0.5079], ["N", 0.8333, 0.6667, 0.5079], ["N", 0.8333, 0.1667, 0.5079], ["Ga", 0.0, 0.5, 0.4678], ["Ga", 0.1667, 0.8333, 0.4678], ["Ga", 0.0, 0.0, 0.4678], ["Ga", 0.1667, 0.3333, 0.4678], ["Ga", 0.3333, 0.6667, 0.4678], ["Ga", 0.3333, 0.1667, 0.4678], ["Ga", 0.5, 0.5, 0.4678], ["Ga", 0.6667, 0.8333, 0.4678], ["Ga", 0.5, 0.0, 0.4678], ["Ga", 0.6667, 0.3333, 0.4678], ["Ga", 0.8333, 0.6667, 0.4678], ["Ga", 0.8333, 0.1667, 0.4678], ["N", 0.1667, 0.6667, 0.4547], ["N", 0.3333, 1.0, 0.4547], ["N", 0.1667, 0.1667, 0.4547], ["N", 0.3333, 0.5, 0.4547], ["N", 0.5, 0.8333, 0.4547], ["N", 0.5, 0.3333, 0.4547], ["N", 0.6667, 0.6667, 0.4547], ["N", 0.8333, 1.0, 0.4547], ["N", 0.6667, 0.1667, 0.4547], ["N", 0.8333, 0.5, 0.4547], ["N", 0.0, 0.8333, 0.4547], ["N", 1.0, 0.3333, 0.4547], ["Ga", 0.1667, 0.6667, 0.4147], ["Ga", 0.3333, 1.0, 0.4147], ["Ga", 0.1667, 0.1667, 0.4147], ["Ga", 0.3333, 0.5, 0.4147], ["Ga", 0.5, 0.8333, 0.4147], ["Ga", 0.5, 0.3333, 0.4147], ["Ga", 0.6667, 0.6667, 0.4147], ["Ga", 0.8333, 1.0, 0.4147], ["Ga", 0.6667, 0.1667, 0.4147], ["Ga", 0.8333, 0.5, 0.4147], ["Ga", 0.0, 0.8333, 0.4147], ["Ga", 1.0, 0.3333, 0.4147], ["N", 0.0, 0.5, 0.4016], ["N", 0.1667, 0.8333, 0.4016], ["N", 0.0, 0.0, 0.4016], ["N", 0.1667, 0.3333, 0.4016], ["N", 0.3333, 0.6667, 0.4016], ["N", 0.3333, 0.1667, 0.4016], ["N", 0.5, 0.5, 0.4016], ["N", 0.6667, 0.8333, 0.4016], ["N", 0.5, 0.0, 0.4016], ["N", 0.6667, 0.3333, 0.4016], ["N", 0.8333, 0.6667, 0.4016], ["N", 0.8333, 0.1667, 0.4016], ["Ga", 0.0, 0.5, 0.3615], ["Ga", 0.1667, 0.8333, 0.3615], ["Ga", 0.0, 0.0, 0.3615], ["Ga", 0.1667, 0.3333, 0.3615], ["Ga", 0.3333, 0.6667, 0.3615], ["Ga", 0.3333, 0.1667, 0.3615], ["Ga", 0.5, 0.5, 0.3615], ["Ga", 0.6667, 0.8333, 0.3615], ["Ga", 0.5, 0.0, 0.3615], ["Ga", 0.6667, 0.3333, 0.3615], ["Ga", 0.8333, 0.6667, 0.3615], ["Ga", 0.8333, 0.1667, 0.3615], ["N", 0.1667, 0.6667, 0.3484], ["N", 0.3333, 1.0, 0.3484], ["N", 0.1667, 0.1667, 0.3484], ["N", 0.3333, 0.5, 0.3484], ["N", 0.5, 0.8333, 0.3484], ["N", 0.5, 0.3333, 0.3484], ["N", 0.6667, 0.6667, 0.3484], ["N", 0.8333, 1.0, 0.3484], ["N", 0.6667, 0.1667, 0.3484], ["N", 0.8333, 0.5, 0.3484], ["N", 0.0, 0.8333, 0.3484], ["N", 1.0, 0.3333, 0.3484], ["H", 0.3333, 1.0, 0.3276], ["H", 0.1667, 0.1667, 0.3276], ["H", 0.3333, 0.5, 0.3276], ["H", 0.5, 0.8333, 0.3276], ["H", 0.6667, 0.6667, 0.3276], ["H", 0.6667, 0.1667, 0.3276], ["H", 0.8333, 0.5, 0.3276], ["H", 0.0, 0.8333, 0.3276], ["H", 1.0, 0.3333, 0.3276], ["Ga", 0.0068, 0.5067, 0.0008], ["Ga", 0.1874, 0.8383, 0.0013], ["Ga", 0.0034, 0.9967, 0.9971], ["Ga", 0.1587, 0.3261, 0.9978], ["Ga", 0.3322, 0.6885, 0.9997], ["Ga", 0.341, 0.1735, 0.9987], ["Ga", 0.5136, 0.5098, 0.9998], ["Ga", 0.6619, 0.8355, 0.9978], ["Ga", 0.4802, 0.9811, 0.9995], ["Ga", 0.6739, 0.3345, 0.999], ["Ga", 0.847, 0.6677, 0.0006], ["Ga", 0.8289, 0.1605, 0.0083], ["N", 0.165, 0.6657, 0.0162], ["N", 0.3379, 0.0119, 0.0149], ["N", 0.1682, 0.167, 0.0116], ["N", 0.3326, 0.5056, 0.0086], ["N", 0.5048, 0.8338, 0.0151], ["N", 0.5081, 0.3397, 0.0123], ["N", 0.6795, 0.677, 0.0123], ["N", 0.8355, 0.996, 0.0123], ["N", 0.6575, 0.1566, 0.0114], ["N", 0.8369, 0.4979, 0.0139], ["N", 0.0137, 0.8377, 0.0123], ["N", 0.9969, 0.3313, 0.0128], ["Ga", 0.1666, 0.6669, 0.0547], ["Ga", 0.3336, 0.0017, 0.0539], ["Ga", 0.167, 0.1661, 0.0521], ["Ga", 0.3333, 0.5014, 0.0517], ["Ga", 0.501, 0.8334, 0.054], ["Ga", 0.5006, 0.3338, 0.0526], ["Ga", 0.6687, 0.6685, 0.0527], ["Ga", 0.8336, 0.9961, 0.0535], ["Ga", 0.6625, 0.1653, 0.0534], ["Ga", 0.8338, 0.5, 0.0534], ["Ga", 0.0025, 0.8343, 0.0526], ["Ga", 0.0021, 0.3355, 0.0539], ["N", 0.0, 0.5, 0.0662], ["N", 0.1667, 0.8333, 0.0662], ["N", 0.0, 0.0, 0.0662], ["N", 0.1667, 0.3333, 0.0662], ["N", 0.3333, 0.6667, 0.0662], ["N", 0.3333, 0.1667, 0.0662], ["N", 0.5, 0.5, 0.0662], ["N", 0.6667, 0.8333, 0.0662], ["N", 0.5, 0.0, 0.0662], ["N", 0.6667, 0.3333, 0.0662], ["N", 0.8333, 0.6667, 0.0662], ["N", 0.8333, 0.1667, 0.0662], ["Ga", 0.0, 0.5, 0.1063], ["Ga", 0.1667, 0.8333, 0.1063], ["Ga", 0.0, 0.0, 0.1063], ["Ga", 0.1667, 0.3333, 0.1063], ["Ga", 0.3333, 0.6667, 0.1063], ["Ga", 0.3333, 0.1667, 0.1063], ["Ga", 0.5, 0.5, 0.1063], ["Ga", 0.6667, 0.8333, 0.1063], ["Ga", 0.5, 0.0, 0.1063], ["Ga", 0.6667, 0.3333, 0.1063], ["Ga", 0.8333, 0.6667, 0.1063], ["Ga", 0.8333, 0.1667, 0.1063], ["N", 0.1667, 0.6667, 0.1194], ["N", 0.3333, 1.0, 0.1194], ["N", 0.1667, 0.1667, 0.1194], ["N", 0.3333, 0.5, 0.1194], ["N", 0.5, 0.8333, 0.1194], ["N", 0.5, 0.3333, 0.1194], ["N", 0.6667, 0.6667, 0.1194], ["N", 0.8333, 1.0, 0.1194], ["N", 0.6667, 0.1667, 0.1194], ["N", 0.8333, 0.5, 0.1194], ["N", 0.0, 0.8333, 0.1194], ["N", 1.0, 0.3333, 0.1194], ["Ga", 0.1667, 0.6667, 0.1594], ["Ga", 0.3333, 1.0, 0.1594], ["Ga", 0.1667, 0.1667, 0.1594], ["Ga", 0.3333, 0.5, 0.1594], ["Ga", 0.5, 0.8333, 0.1594], ["Ga", 0.5, 0.3333, 0.1594], ["Ga", 0.6667, 0.6667, 0.1594], ["Ga", 0.8333, 1.0, 0.1594], ["Ga", 0.6667, 0.1667, 0.1594], ["Ga", 0.8333, 0.5, 0.1594], ["Ga", 0.0, 0.8333, 0.1594], ["Ga", 1.0, 0.3333, 0.1594], ["N", 0.0, 0.5, 0.1725], ["N", 0.1667, 0.8333, 0.1725], ["N", 0.0, 0.0, 0.1725], ["N", 0.1667, 0.3333, 0.1725], ["N", 0.3333, 0.6667, 0.1725], ["N", 0.3333, 0.1667, 0.1725], ["N", 0.5, 0.5, 0.1725], ["N", 0.6667, 0.8333, 0.1725], ["N", 0.5, 0.0, 0.1725], ["N", 0.6667, 0.3333, 0.1725], ["N", 0.8333, 0.6667, 0.1725], ["N", 0.8333, 0.1667, 0.1725], ["Ga", 0.0, 0.5, 0.2126], ["Ga", 0.1667, 0.8333, 0.2126], ["Ga", 0.0, 0.0, 0.2126], ["Ga", 0.1667, 0.3333, 0.2126], ["Ga", 0.3333, 0.6667, 0.2126], ["Ga", 0.3333, 0.1667, 0.2126], ["Ga", 0.5, 0.5, 0.2126], ["Ga", 0.6667, 0.8333, 0.2126], ["Ga", 0.5, 0.0, 0.2126], ["Ga", 0.6667, 0.3333, 0.2126], ["Ga", 0.8333, 0.6667, 0.2126], ["Ga", 0.8333, 0.1667, 0.2126], ["N", 0.1667, 0.6667, 0.2257], ["N", 0.3333, 1.0, 0.2257], ["N", 0.1667, 0.1667, 0.2257], ["N", 0.3333, 0.5, 0.2257], ["N", 0.5, 0.8333, 0.2257], ["N", 0.5, 0.3333, 0.2257], ["N", 0.6667, 0.6667, 0.2257], ["N", 0.8333, 1.0, 0.2257], ["N", 0.6667, 0.1667, 0.2257], ["N", 0.8333, 0.5, 0.2257], ["N", 0.0, 0.8333, 0.2257], ["N", 1.0, 0.3333, 0.2257], ["H", 0.3333, 1.0, 0.2465], ["H", 0.1667, 0.1667, 0.2465], ["H", 0.3333, 0.5, 0.2465], ["H", 0.5, 0.8333, 0.2465], ["H", 0.6667, 0.6667, 0.2465], ["H", 0.6667, 0.1667, 0.2465], ["H", 0.8333, 0.5, 0.2465], ["H", 0.0, 0.8333, 0.2465], ["H", 1.0, 0.3333, 0.2465], ["La", 0.8325, 0.1389, 0.7798], ["O", 0.9684, 0.5075, 0.9089], ["N", 0.1992, 0.0962, 0.8777], ["La", 0.0873, 0.7207, 0.9363], ["La", 0.3284, 0.2407, 0.7623], ["La", 0.6266, 0.6963, 0.6295], ["La", 0.615, 0.5363, 0.8105], ["O", 0.7702, 0.6199, 0.6093], ["O", 0.2392, 0.8796, 0.7313], ["O", 0.3927, 0.9427, 0.8159], ["O", 0.3626, 0.6597, 0.9104], ["O", 0.9193, 0.6387, 0.7235], ["O", 0.6775, 0.71, 0.844], ["O", 0.9678, 0.0468, 0.8287], ["O", 0.877, 0.7935, 0.6536], ["O", 0.9525, 0.8033, 0.9072], ["La", 0.5445, 0.3535, 0.6446], ["La", 0.7288, 0.1537, 0.8728], ["La", 0.7708, 0.675, 0.6918], ["O", 0.5447, 0.5361, 0.9625], ["O", 0.3263, 0.466, 0.8555], ["La", 0.8878, 0.3234, 0.941], ["O", 0.7673, 0.4768, 0.668], ["La", 0.3537, 0.8519, 0.7713], ["O", 0.6291, 0.8437, 0.9603], ["Ca", 0.1164, 0.2668, 0.8344], ["La", 0.2157, 0.4526, 0.6327], ["O", 0.7062, 0.327, 0.6151], ["La", 0.3438, 0.8415, 0.6424], ["O", 0.4403, 0.6944, 0.7921], ["La", 0.0387, 0.1939, 0.7031], ["O", 0.4556, 0.459, 0.6127], ["O", 0.2291, 0.3457, 0.7353], ["O", 0.5543, 0.5057, 0.7595], ["La", 0.6764, 0.0019, 0.7106], ["O", 0.2017, 0.3343, 0.6716], ["La", 0.3663, 0.5196, 0.6993], ["O", 0.2506, 0.6115, 0.6699], ["O", 0.3609, 0.1794, 0.9611], ["La", 0.2635, 0.926, 0.862], ["O", 0.5039, 0.9806, 0.6783], ["O", 0.6904, 0.139, 0.9185], ["Ca", 0.5566, 0.3736, 0.9383], ["O", 0.3398, 0.661, 0.7331], ["La", 0.1436, 0.6719, 0.7088], ["La", 0.7215, 0.4454, 0.7477], ["La", 0.9244, 0.5915, 0.6349], ["O", 0.5879, 0.9626, 0.7563], ["O", 0.8362, 0.1086, 0.6722], ["La", 0.9432, 0.5045, 0.8082], ["O", 0.0624, 0.5861, 0.8513], ["O", 0.1635, 0.8243, 0.6731], ["O", 0.2803, 0.8713, 0.9073], ["O", 0.6187, 0.9012, 0.8784], ["La", 0.4904, 0.9094, 0.9269], ["O", 0.0449, 0.3441, 0.7991], ["O", 0.4883, 0.2279, 0.7349], ["O", 0.6669, 0.5674, 0.9035], ["O", 0.9822, 0.2552, 0.8743], ["La", 0.96, 0.9711, 0.8719], ["O", 0.1489, 0.8373, 0.6151], ["La", 0.561, 0.1936, 0.8159], ["N", 0.0065, 0.1747, 0.6004], ["La", 0.4032, 0.2991, 0.8708], ["La", 0.7771, 0.759, 0.9403], ["O", 0.8846, 0.6698, 0.9636], ["O", 0.7547, 0.3161, 0.7806], ["O", 0.1176, 0.0241, 0.7695], ["La", 0.7428, 0.1183, 0.6322], ["Ca", 0.6041, 0.7496, 0.7572], ["La", 0.1851, 0.1412, 0.9321], ["O", 0.7059, 0.9124, 0.6092], ["O", 0.9845, 0.9762, 0.9598], ["La", 0.3353, 0.5111, 0.9461], ["La", 0.2423, 0.5047, 0.7727], ["O", 0.7096, 0.0995, 0.824], ["La", 0.5263, 0.64, 0.8819], ["O", 0.7516, 0.8396, 0.72], ["O", 0.115, 0.034, 0.6986], ["La", 0.5938, 0.8588, 0.8243], ["La", 0.1011, 0.9798, 0.6502], ["O", 0.5128, 0.0129, 0.6137], ["O", 0.4928, 0.1386, 0.8632], ["O", 0.3492, 0.1347, 0.6558], ["La", 0.1451, 0.4938, 0.8802], ["O", 0.7558, 0.882, 0.79], ["N", 0.5497, 0.5609, 0.6701], ["La", 0.8605, 0.6011, 0.8732], ["O", 0.4109, 0.2955, 0.8081], ["O", 0.0397, 0.4887, 0.6117], ["Ca", 0.0306, 0.8828, 0.7336], ["O", 0.1308, 0.3038, 0.9596], ["O", 0.0103, 0.8215, 0.847], ["La", 0.3616, 0.0616, 0.6997], ["O", 0.7141, 0.3366, 0.9624], ["O", 0.3729, 0.6758, 0.6132], ["O", 0.0535, 0.5261, 0.9641], ["N", 0.3575, 0.3653, 0.9148], ["O", 0.8298, 0.6189, 0.7867], ["N", 0.33, 0.834, 0.9725], ["La", 0.9554, 0.8731, 0.8023], ["O", 0.137, 0.6321, 0.7759], ["O", 0.8727, 0.1833, 0.7338], ["N", 0.7191, 0.4315, 0.838]]}, "structure_after_r2scan": {"lattice_angstrom": [[9.567, 5.524, 0.0], [-9.567, 5.524, 0.0], [0.0, 0.0, 48.871]], "sites_fractional": [["Ga", 0.0083, 0.5022, 0.5747], ["Ga", 0.158, 0.8347, 0.5768], ["Ga", 0.0005, 0.0195, 0.5751], ["Ga", 0.1496, 0.3144, 0.5727], ["Ga", 0.3365, 0.6682, 0.5754], ["Ga", 0.3404, 0.1674, 0.5666], ["Ga", 0.4886, 0.49, 0.5745], ["Ga", 0.6693, 0.8499, 0.5732], ["Ga", 0.5023, 0.0006, 0.5757], ["Ga", 0.6802, 0.3331, 0.5777], ["Ga", 0.8222, 0.6651, 0.5734], ["Ga", 0.8581, 0.1692, 0.5742], ["N", 0.1706, 0.6742, 0.5623], ["N", 0.3321, 0.9962, 0.5616], ["N", 0.1752, 0.1653, 0.5585], ["N", 0.3219, 0.4917, 0.5619], ["N", 0.4972, 0.8349, 0.5607], ["N", 0.511, 0.3339, 0.5617], ["N", 0.6538, 0.6678, 0.5618], ["N", 0.8347, 0.9999, 0.558], ["N", 0.6772, 0.1656, 0.5633], ["N", 0.8385, 0.5032, 0.562], ["N", 0.9933, 0.8396, 0.5631], ["N", 0.0016, 0.3408, 0.5584], ["Ga", 0.1672, 0.6674, 0.5221], ["Ga", 0.3329, 0.9966, 0.5209], ["Ga", 0.166, 0.1663, 0.5193], ["Ga", 0.3311, 0.4992, 0.5217], ["Ga", 0.4994, 0.8333, 0.5212], ["Ga", 0.5041, 0.3357, 0.5207], ["Ga", 0.6648, 0.6676, 0.5216], ["Ga", 0.8333, 1.0, 0.5196], ["Ga", 0.669, 0.1666, 0.5225], ["Ga", 0.8345, 0.4997, 0.5219], ["Ga", 0.9992, 0.8349, 0.5223], ["Ga", 0.9994, 0.3345, 0.5198], ["N", 0.0, 0.5, 0.5079], ["N", 0.1667, 0.8333, 0.5079], ["N", 0.0, 0.0, 0.5079], ["N", 0.1667, 0.3333, 0.5079], ["N", 0.3333, 0.6667, 0.5079], ["N", 0.3333, 0.1667, 0.5079], ["N", 0.5, 0.5, 0.5079], ["N", 0.6667, 0.8333, 0.5079], ["N", 0.5, 0.0, 0.5079], ["N", 0.6667, 0.3333, 0.5079], ["N", 0.8333, 0.6667, 0.5079], ["N", 0.8333, 0.1667, 0.5079], ["Ga", 0.0, 0.5, 0.4678], ["Ga", 0.1667, 0.8333, 0.4678], ["Ga", 0.0, 0.0, 0.4678], ["Ga", 0.1667, 0.3333, 0.4678], ["Ga", 0.3333, 0.6667, 0.4678], ["Ga", 0.3333, 0.1667, 0.4678], ["Ga", 0.5, 0.5, 0.4678], ["Ga", 0.6667, 0.8333, 0.4678], ["Ga", 0.5, 0.0, 0.4678], ["Ga", 0.6667, 0.3333, 0.4678], ["Ga", 0.8333, 0.6667, 0.4678], ["Ga", 0.8333, 0.1667, 0.4678], ["N", 0.1667, 0.6667, 0.4547], ["N", 0.3333, 1.0, 0.4547], ["N", 0.1667, 0.1667, 0.4547], ["N", 0.3333, 0.5, 0.4547], ["N", 0.5, 0.8333, 0.4547], ["N", 0.5, 0.3333, 0.4547], ["N", 0.6667, 0.6667, 0.4547], ["N", 0.8333, 1.0, 0.4547], ["N", 0.6667, 0.1667, 0.4547], ["N", 0.8333, 0.5, 0.4547], ["N", 0.0, 0.8333, 0.4547], ["N", 1.0, 0.3333, 0.4547], ["Ga", 0.1667, 0.6667, 0.4147], ["Ga", 0.3333, 1.0, 0.4147], ["Ga", 0.1667, 0.1667, 0.4147], ["Ga", 0.3333, 0.5, 0.4147], ["Ga", 0.5, 0.8333, 0.4147], ["Ga", 0.5, 0.3333, 0.4147], ["Ga", 0.6667, 0.6667, 0.4147], ["Ga", 0.8333, 1.0, 0.4147], ["Ga", 0.6667, 0.1667, 0.4147], ["Ga", 0.8333, 0.5, 0.4147], ["Ga", 0.0, 0.8333, 0.4147], ["Ga", 1.0, 0.3333, 0.4147], ["N", 0.0, 0.5, 0.4016], ["N", 0.1667, 0.8333, 0.4016], ["N", 0.0, 0.0, 0.4016], ["N", 0.1667, 0.3333, 0.4016], ["N", 0.3333, 0.6667, 0.4016], ["N", 0.3333, 0.1667, 0.4016], ["N", 0.5, 0.5, 0.4016], ["N", 0.6667, 0.8333, 0.4016], ["N", 0.5, 0.0, 0.4016], ["N", 0.6667, 0.3333, 0.4016], ["N", 0.8333, 0.6667, 0.4016], ["N", 0.8333, 0.1667, 0.4016], ["Ga", 0.0, 0.5, 0.3615], ["Ga", 0.1667, 0.8333, 0.3615], ["Ga", 0.0, 0.0, 0.3615], ["Ga", 0.1667, 0.3333, 0.3615], ["Ga", 0.3333, 0.6667, 0.3615], ["Ga", 0.3333, 0.1667, 0.3615], ["Ga", 0.5, 0.5, 0.3615], ["Ga", 0.6667, 0.8333, 0.3615], ["Ga", 0.5, 0.0, 0.3615], ["Ga", 0.6667, 0.3333, 0.3615], ["Ga", 0.8333, 0.6667, 0.3615], ["Ga", 0.8333, 0.1667, 0.3615], ["N", 0.1667, 0.6667, 0.3484], ["N", 0.3333, 1.0, 0.3484], ["N", 0.1667, 0.1667, 0.3484], ["N", 0.3333, 0.5, 0.3484], ["N", 0.5, 0.8333, 0.3484], ["N", 0.5, 0.3333, 0.3484], ["N", 0.6667, 0.6667, 0.3484], ["N", 0.8333, 1.0, 0.3484], ["N", 0.6667, 0.1667, 0.3484], ["N", 0.8333, 0.5, 0.3484], ["N", 0.0, 0.8333, 0.3484], ["N", 1.0, 0.3333, 0.3484], ["H", 0.3333, 1.0, 0.3276], ["H", 0.1667, 0.1667, 0.3276], ["H", 0.3333, 0.5, 0.3276], ["H", 0.5, 0.8333, 0.3276], ["H", 0.6667, 0.6667, 0.3276], ["H", 0.6667, 0.1667, 0.3276], ["H", 0.8333, 0.5, 0.3276], ["H", 0.0, 0.8333, 0.3276], ["H", 1.0, 0.3333, 0.3276], ["Ga", 0.0027, 0.5017, 0.9999], ["Ga", 0.1842, 0.8351, 0.0008], ["Ga", 0.0005, 0.9943, 0.9976], ["Ga", 0.1539, 0.3204, 0.9985], ["Ga", 0.329, 0.6856, 0.9996], ["Ga", 0.3372, 0.1699, 0.999], ["Ga", 0.5075, 0.5084, 0.9993], ["Ga", 0.6599, 0.8352, 0.9978], ["Ga", 0.4772, 0.9782, 0.9993], ["Ga", 0.6698, 0.3335, 0.9994], ["Ga", 0.8438, 0.6654, 0.0002], ["Ga", 0.827, 0.1593, 0.0078], ["N", 0.1602, 0.6616, 0.0158], ["N", 0.3352, 0.0084, 0.015], ["N", 0.1655, 0.1634, 0.0124], ["N", 0.3277, 0.5026, 0.009], ["N", 0.5018, 0.8314, 0.0152], ["N", 0.5041, 0.3387, 0.0124], ["N", 0.6761, 0.6747, 0.012], ["N", 0.8332, 0.9952, 0.0126], ["N", 0.6555, 0.1554, 0.0116], ["N", 0.8349, 0.4962, 0.0138], ["N", 0.0106, 0.8345, 0.0124], ["N", 0.9945, 0.3292, 0.0134], ["Ga", 0.166, 0.6664, 0.0543], ["Ga", 0.3333, 0.0013, 0.0538], ["Ga", 0.1667, 0.1656, 0.0523], ["Ga", 0.3324, 0.5011, 0.0513], ["Ga", 0.5006, 0.8331, 0.0538], ["Ga", 0.5, 0.3339, 0.0524], ["Ga", 0.6683, 0.6682, 0.0522], ["Ga", 0.8334, 0.9963, 0.0533], ["Ga", 0.6622, 0.1649, 0.0531], ["Ga", 0.8339, 0.5001, 0.0531], ["Ga", 0.0023, 0.8337, 0.0524], ["Ga", 0.0016, 0.3353, 0.0537], ["N", 0.0, 0.5, 0.0662], ["N", 0.1667, 0.8333, 0.0662], ["N", 0.0, 0.0, 0.0662], ["N", 0.1667, 0.3333, 0.0662], ["N", 0.3333, 0.6667, 0.0662], ["N", 0.3333, 0.1667, 0.0662], ["N", 0.5, 0.5, 0.0662], ["N", 0.6667, 0.8333, 0.0662], ["N", 0.5, 0.0, 0.0662], ["N", 0.6667, 0.3333, 0.0662], ["N", 0.8333, 0.6667, 0.0662], ["N", 0.8333, 0.1667, 0.0662], ["Ga", 0.0, 0.5, 0.1063], ["Ga", 0.1667, 0.8333, 0.1063], ["Ga", 0.0, 0.0, 0.1063], ["Ga", 0.1667, 0.3333, 0.1063], ["Ga", 0.3333, 0.6667, 0.1063], ["Ga", 0.3333, 0.1667, 0.1063], ["Ga", 0.5, 0.5, 0.1063], ["Ga", 0.6667, 0.8333, 0.1063], ["Ga", 0.5, 0.0, 0.1063], ["Ga", 0.6667, 0.3333, 0.1063], ["Ga", 0.8333, 0.6667, 0.1063], ["Ga", 0.8333, 0.1667, 0.1063], ["N", 0.1667, 0.6667, 0.1194], ["N", 0.3333, 1.0, 0.1194], ["N", 0.1667, 0.1667, 0.1194], ["N", 0.3333, 0.5, 0.1194], ["N", 0.5, 0.8333, 0.1194], ["N", 0.5, 0.3333, 0.1194], ["N", 0.6667, 0.6667, 0.1194], ["N", 0.8333, 1.0, 0.1194], ["N", 0.6667, 0.1667, 0.1194], ["N", 0.8333, 0.5, 0.1194], ["N", 0.0, 0.8333, 0.1194], ["N", 1.0, 0.3333, 0.1194], ["Ga", 0.1667, 0.6667, 0.1594], ["Ga", 0.3333, 1.0, 0.1594], ["Ga", 0.1667, 0.1667, 0.1594], ["Ga", 0.3333, 0.5, 0.1594], ["Ga", 0.5, 0.8333, 0.1594], ["Ga", 0.5, 0.3333, 0.1594], ["Ga", 0.6667, 0.6667, 0.1594], ["Ga", 0.8333, 1.0, 0.1594], ["Ga", 0.6667, 0.1667, 0.1594], ["Ga", 0.8333, 0.5, 0.1594], ["Ga", 0.0, 0.8333, 0.1594], ["Ga", 1.0, 0.3333, 0.1594], ["N", 0.0, 0.5, 0.1725], ["N", 0.1667, 0.8333, 0.1725], ["N", 0.0, 0.0, 0.1725], ["N", 0.1667, 0.3333, 0.1725], ["N", 0.3333, 0.6667, 0.1725], ["N", 0.3333, 0.1667, 0.1725], ["N", 0.5, 0.5, 0.1725], ["N", 0.6667, 0.8333, 0.1725], ["N", 0.5, 0.0, 0.1725], ["N", 0.6667, 0.3333, 0.1725], ["N", 0.8333, 0.6667, 0.1725], ["N", 0.8333, 0.1667, 0.1725], ["Ga", 0.0, 0.5, 0.2126], ["Ga", 0.1667, 0.8333, 0.2126], ["Ga", 0.0, 0.0, 0.2126], ["Ga", 0.1667, 0.3333, 0.2126], ["Ga", 0.3333, 0.6667, 0.2126], ["Ga", 0.3333, 0.1667, 0.2126], ["Ga", 0.5, 0.5, 0.2126], ["Ga", 0.6667, 0.8333, 0.2126], ["Ga", 0.5, 0.0, 0.2126], ["Ga", 0.6667, 0.3333, 0.2126], ["Ga", 0.8333, 0.6667, 0.2126], ["Ga", 0.8333, 0.1667, 0.2126], ["N", 0.1667, 0.6667, 0.2257], ["N", 0.3333, 1.0, 0.2257], ["N", 0.1667, 0.1667, 0.2257], ["N", 0.3333, 0.5, 0.2257], ["N", 0.5, 0.8333, 0.2257], ["N", 0.5, 0.3333, 0.2257], ["N", 0.6667, 0.6667, 0.2257], ["N", 0.8333, 1.0, 0.2257], ["N", 0.6667, 0.1667, 0.2257], ["N", 0.8333, 0.5, 0.2257], ["N", 0.0, 0.8333, 0.2257], ["N", 1.0, 0.3333, 0.2257], ["H", 0.3333, 1.0, 0.2465], ["H", 0.1667, 0.1667, 0.2465], ["H", 0.3333, 0.5, 0.2465], ["H", 0.5, 0.8333, 0.2465], ["H", 0.6667, 0.6667, 0.2465], ["H", 0.6667, 0.1667, 0.2465], ["H", 0.8333, 0.5, 0.2465], ["H", 0.0, 0.8333, 0.2465], ["H", 1.0, 0.3333, 0.2465], ["La", 0.8111, 0.1239, 0.7842], ["O", 0.9361, 0.4962, 0.9083], ["N", 0.178, 0.0978, 0.8721], ["La", 0.0707, 0.7049, 0.9344], ["La", 0.305, 0.2324, 0.7604], ["La", 0.6122, 0.6884, 0.6294], ["La", 0.5742, 0.5244, 0.8118], ["O", 0.7639, 0.6186, 0.6089], ["O", 0.218, 0.8716, 0.73], ["O", 0.3578, 0.9301, 0.8168], ["O", 0.299, 0.6309, 0.9095], ["O", 0.8937, 0.63, 0.724], ["O", 0.6301, 0.6982, 0.845], ["O", 0.947, 0.0523, 0.8267], ["O", 0.8501, 0.7766, 0.6552], ["O", 0.9414, 0.8074, 0.9068], ["La", 0.5222, 0.3431, 0.6446], ["La", 0.6894, 0.1385, 0.8741], ["La", 0.7371, 0.6535, 0.6924], ["O", 0.5275, 0.5318, 0.9621], ["O", 0.3013, 0.4514, 0.8559], ["La", 0.8626, 0.3102, 0.9388], ["O", 0.7437, 0.46, 0.6684], ["La", 0.3145, 0.8383, 0.7718], ["O", 0.6323, 0.8506, 0.9607], ["Ca", 0.1491, 0.2505, 0.8273], ["La", 0.2053, 0.4443, 0.6335], ["O", 0.695, 0.3221, 0.6152], ["La", 0.3193, 0.8285, 0.6415], ["O", 0.3984, 0.6764, 0.7931], ["La", 0.0159, 0.1832, 0.7041], ["O", 0.4451, 0.4497, 0.6111], ["O", 0.2056, 0.34, 0.735], ["O", 0.5171, 0.4874, 0.7608], ["La", 0.6413, 0.984, 0.7127], ["O", 0.1772, 0.3365, 0.6734], ["La", 0.3539, 0.5231, 0.7001], ["O", 0.2384, 0.6124, 0.6697], ["O", 0.3506, 0.1695, 0.9617], ["La", 0.2312, 0.919, 0.8623], ["O", 0.5009, 0.9905, 0.6736], ["O", 0.6449, 0.1355, 0.9197], ["Ca", 0.5402, 0.3651, 0.9392], ["O", 0.3, 0.649, 0.7334], ["La", 0.118, 0.6609, 0.7079], ["La", 0.6957, 0.4397, 0.7496], ["La", 0.9038, 0.5769, 0.6359], ["O", 0.5464, 0.9439, 0.7578], ["O", 0.8108, 0.0964, 0.6756], ["La", 0.9125, 0.4914, 0.8085], ["O", 0.0186, 0.5603, 0.8516], ["O", 0.1441, 0.8166, 0.6723], ["O", 0.2595, 0.8911, 0.9104], ["O", 0.5677, 0.8861, 0.881], ["La", 0.4615, 0.9044, 0.9267], ["O", 0.0239, 0.3321, 0.8008], ["O", 0.4676, 0.2226, 0.7325], ["O", 0.6448, 0.5708, 0.9042], ["O", 0.9306, 0.2203, 0.8858], ["La", 0.9416, 0.9824, 0.8712], ["O", 0.1334, 0.8333, 0.6143], ["La", 0.5263, 0.1819, 0.8162], ["N", 0.0134, 0.1755, 0.6006], ["La", 0.3954, 0.2972, 0.8723], ["La", 0.7658, 0.7555, 0.9399], ["O", 0.8764, 0.6654, 0.9633], ["O", 0.7251, 0.3031, 0.7819], ["O", 0.0964, 0.0096, 0.7705], ["La", 0.6998, 0.1021, 0.6371], ["Ca", 0.5608, 0.7314, 0.759], ["La", 0.1716, 0.1176, 0.932], ["O", 0.6948, 0.9106, 0.6099], ["O", 0.9795, 0.9689, 0.9607], ["La", 0.3068, 0.4911, 0.9451], ["La", 0.205, 0.4899, 0.7724], ["O", 0.6728, 0.0868, 0.8255], ["La", 0.4914, 0.6318, 0.8833], ["O", 0.6451, 0.7771, 0.7161], ["O", 0.0921, 0.0226, 0.6993], ["La", 0.5466, 0.8438, 0.825], ["La", 0.0748, 0.9668, 0.6503], ["O", 0.4881, 0.0036, 0.6127], ["O", 0.4615, 0.1222, 0.8633], ["O", 0.3202, 0.1279, 0.6553], ["La", 0.1037, 0.4568, 0.8782], ["O", 0.7162, 0.8647, 0.7917], ["N", 0.5227, 0.5411, 0.6677], ["La", 0.8307, 0.5956, 0.8732], ["O", 0.3598, 0.2845, 0.8079], ["O", 0.0324, 0.4893, 0.6122], ["Ca", 0.0167, 0.8723, 0.7346], ["O", 0.12, 0.286, 0.9611], ["O", 0.9742, 0.8118, 0.8465], ["La", 0.3414, 0.0538, 0.6983], ["O", 0.7024, 0.3362, 0.9629], ["O", 0.3644, 0.67, 0.613], ["O", 0.0424, 0.5109, 0.9631], ["N", 0.336, 0.3466, 0.9159], ["O", 0.7939, 0.6054, 0.7881], ["N", 0.3248, 0.8291, 0.9729], ["La", 0.9213, 0.8613, 0.8028], ["O", 0.0975, 0.6171, 0.7762], ["O", 0.8457, 0.1323, 0.7372], ["N", 0.6676, 0.4154, 0.8398]]}, "definitions": "The barrier for holes is the channel's valence edge less the insulator's, and that for electrons is the insulator's conduction edge less the channel's. By our own rule, the glass's valence edge passes over one filled level for every 20 anions, which in oxides usually puts it 0.2 to 0.7 eV under the highest, and with nitrogen can put it further. Its conduction edge passes over up to as many empty levels that are spread over fewer than ten atoms.", "run_times": ["r²SCAN and HSE06 on the channel's crystal (4 atoms): 11 s on 16 vCPUs (Intel Xeon).", "melt, quench and vibrations of the glass with PET-MAD, 6 runs (93 atoms): 1,504 to 1,628 s each on 4 vCPUs (AMD EPYC).", "r²SCAN relaxation of the glass in the DFT code, 6 runs (93 atoms): 312 to 1,517 s each on 16 vCPUs (Intel Xeon).", "levels of the glass in the DFT code, once with HSE06 and twice with dielectric-dependent PBE0, 6 runs (93 atoms): 301 to 491 s each on 16 vCPUs (AMD EPYC, Intel Xeon).", "melt and quench of the insulator on the channel with PET-MAD, 10 runs (272 atoms): 555 to 3,339 s each on 16 vCPUs (AMD EPYC, Intel Xeon).", "r²SCAN relaxation of the stack in the DFT code, 10 runs (362 atoms): 483 to 1,519 s each on 16 vCPUs (AMD EPYC, Intel Xeon)."]}